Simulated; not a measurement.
{"property": "adsorption energy", "adsorbate": "triazole", "adsorbate_name": "1,2,4-triazole", "adsorbate_formula": "C2H3N3", "surface": "Mo(110), with half a layer of O in threefold hollows (2×1)", "series": ["Adsorption of aromatic rings on Mo(110), with half a layer of O in threefold hollows (2×1), changing the ring", "Adsorption of triazole on metals with adsorbed O, changing the metal, with its usual cover of O", "Adsorption of triazole on the metals, nitrides and oxides that meet in selective deposition, changing the surface"], "definition": "The energy of the slab with one adsorbate, less those of the relaxed clean slab and the free adsorbate, so that a negative one means binding. It has no zero-point, thermal or spin–orbit term.", "method": "Plane-wave PAW DFT, with a dipole correction and Gaussian smearing of 0.2 eV, extrapolated to none. r²SCAN+rVV10 relaxed the slabs at a cutoff of 570 eV with a Γ-centred 3×3 mesh. rev-vdW-DF2 and vdW-DF2 each relaxed the lowest structure and its references again, with no search of its own (so a looser form may be lower in it) and with the slab scaled to its own lattice, at 510 eV (570 for vdW-DF2). The free adsorbate is in a box, at Γ with 0.01 eV of smearing. The DFT code's cutoffs are the middle of a smooth edge, and its single points have its search for lower electronic states. The slab's runs have no spin.", "slab": "The slab was cut from the bulk crystal, with 4 atomic layers. The lowest 2 are held at the bulk's places. Its cell has 64 Mo and 8 O, and one adsorbate on one side, which is 0.89 per nm².", "search": "The learned potential PET-MAD with D3 and another learned potential proposed poses from 240 starts and 48 further moves. DFT took a few steps in 10 trials, and went on to relax 5. The search was for the whole molecule, and didn't look for its reactions, whose products may lie much lower. Starts were put in contact, so a barrier may lie between the gas and a structure here.", "known_errors": "This sort of face wasn't checked against measurements. On others r²SCAN+rVV10 mostly bound small adsorbates too strongly, with mean errors of 23% for atoms, radicals and CO on bare metals, 31% for other molecules there and 41% on bare conducting compounds. Against the RPA on its own structures, on Cu, Ru, Mo and TiN, r²SCAN+rVV10 bound molecules more strongly by 0.42 eV on average (44%, in 38 cases), and atoms and radicals by 0.45 eV (12%, in 17). rev-vdW-DF2 did so by 21% and 13%. In 70 random cases, two searches that were at least as thorough as this one differed by over 0.05 eV in five (by up to 1.2 eV, or about 50%), and in a sixth only one of them found a minimum with the molecule whole. So a lower structure is missed in a few per cent or more. In 25 cases, 1.3 to 2 times the area moved the energy by 0.02 eV on average (1%), and 0.19 at most. On ten metallic faces two more held layers moved CO's and O's energies by 0.06 eV on average (2%), and by 0.13 at most.", "notes": ["The pattern of O is borrowed from W(110)."], "adsorption_energy_eV": {"r²SCAN+rVV10": -1.38, "rev-vdW-DF2": -1.23, "vdW-DF2": -1.0}, "agreement": "The 3 functionals agree on the sign. They span 0.38 eV, or 28% of r²SCAN+rVV10's value.", "log10_of_the_desorption_rate_per_s": {"about": "Only an estimate, which takes the binding energy for the barrier. Its prefactor of 1e16 per second is assumed, and could be off by two or three powers of ten. Each 0.1 eV of error in the energy is about another, and r²SCAN+rVV10 mostly binds too strongly, so the true rate is probably higher, and may lie outside the range. A reaction may come first.", "150 °C": {"r²SCAN+rVV10": 0, "range_over_the_functionals": [0, 4]}, "300 °C": {"r²SCAN+rVV10": 4, "range_over_the_functionals": [4, 7]}}, "in_r²SCAN+rVV10": {"geometry": {"about": "A bond here is a distance within 0.4 Å of the sum of two covalent radii, or 0.3 Å with H.", "binding": "1 of its N is bonded to 1 Mo of the surface. It donates 1 hydrogen bond.", "bonds_to_the_surface": {"adsorbate N (which had bonds to 1 C and 1 N) to surface Mo (which had 1 O among its neighbours)": {"ang": [2.27], "bond_index_ICOBI": [0.33]}}, "hydrogen_bonds_ang": [{"adsorbate N–H···O": 1.95}], "height_of_its_lowest_N_over_the_outermost_O_ang": 1.12, "its_most_changed_bonds_free_and_adsorbed_ang": {"C–N": [[1.359, 1.34], [1.322, 1.339], [1.345, 1.332], [1.318, 1.325]], "N–H": [[1.006, 1.023]], "N–N": [[1.35, 1.36]]}, "angles_free_and_adsorbed_deg": {"at its bonded N": [[101.7], [102.9]]}, "largest_move_in_the_slab_but_for_H_ang": {"Mo": 0.19}, "shortest_distance_to_its_periodic_images_ang": 8.38}, "parts_of_the_energy_eV": {"straining_the_slab": 0.26, "straining_the_adsorbate": 0.05, "joining_the_two_in_those_shapes": -1.69}, "rVV10's_term_within_the_whole_eV": -0.37, "bader_charges_e": {"net_on_the_adsorbate's_atoms": 0.09, "at_its_closest_bonds_before_and_after": {"adsorbate N (which had bonds to 1 C and 1 N)": [-0.7, -0.83], "surface Mo (which had 1 O among its neighbours)": [0.37, 0.57]}}, "dipole_of_the_free_adsorbate_debye": 2.85, "work_function_clean_and_covered_eV": [5.17, 4.58], "d_band_centre_of_the_clean_site_from_the_fermi_level_eV": {"Mo": -0.37}, "other_relaxed_structures": [{"binding": "1 of its N is bonded to 1 Mo of the surface. It donates 1 hydrogen bond.", "closest_bonds": ["adsorbate N (which had bonds to 1 C and 1 N) to surface Mo (which had 1 O among its neighbours), 2.29 Å"], "energy_from_the_same_zero_eV": -1.34}, {"binding": "1 of its N is bonded to 1 Mo of the surface.", "closest_bonds": ["adsorbate N (which had bonds to 2 C) to surface Mo (which had 1 O among its neighbours), 2.28 Å"], "energy_from_the_same_zero_eV": -1.32}, {"binding": "1 of its N is bonded to 1 Mo of the surface; 1 of its N is bonded to 2 Mo of the surface; 1 of its C is bonded to 1 Mo of the surface.", "closest_bonds": ["adsorbate N (which had bonds to 1 C, 1 H and 1 N) to surface Mo (which had 1 O among its neighbours), 2.12 Å", "adsorbate N (which had bonds to 1 C and 1 N) to surface Mo (which had 1 O among its neighbours), 2.20 Å"], "energy_from_the_same_zero_eV": -0.52}], "structure": {"about": "In Å, from the slab's nearest atom, with z along the outward normal.", "cell_ang": [[10.891, 0.0, 0.0], [-3.63, 10.268, 0.0], [0.0, 0.0, 29.0]], "adsorbate": ["C -1.83 -4.01 2.03", "N -1.91 -3.45 3.25", "C -1.38 -2.25 3.06", "N -1.00 -2.08 1.80", "N -1.27 -3.22 1.11", "H -2.18 -5.00 1.80", "H -1.27 -1.48 3.81", "H -0.49 -1.32 1.35"], "nearest_atoms_of_the_slab": ["O 0.00 0.00 0.00", "Mo -0.53 -3.42 -1.03", "O 1.02 -2.48 0.02", "O -3.67 -5.12 -0.03", "Mo -1.43 -0.76 -1.27", "Mo -3.13 -3.47 -1.15", "Mo -2.23 -6.05 -1.16", "Mo 1.43 -0.90 -1.17", "O -2.74 -7.67 -0.02", "O -4.54 -2.53 -0.03", "O 1.81 -5.09 -0.02"]}}, "as_the_other_functionals_relaxed_it": {"rev-vdW-DF2": {"lattice_longer_by_percent": 0.1, "bond_from_its_N_to_Mo_ang": 2.27}, "vdW-DF2": {"lattice_longer_by_percent": 2.7, "binding": "1 of its N is bonded to 1 Mo of the surface.", "bond_from_its_N_to_Mo_ang": 2.37}}, "orbital_levels_from_the_vacuum_eV": {"about": "An empty level within 1.2 eV of the vacuum is left out.", "r²SCAN+rVV10": {"free_adsorbate": {"highest_filled": -6.96}}}, "runs_below": "They are those on the slab with its adsorbate, and any that ran out of memory. The references' had like inputs, and are left out with their warnings. The first steps were stopped after six on purpose, which the DFT code can call a failure.", "run_times": ["relaxations with a learned potential, and not DFT (80 atoms): 37 s on one shared H100.", "search for poses with the learned potential PET-MAD-S 1.6.0 and D3 (80 atoms): 762 s on 16 vCPUs (AMD EPYC).", "r²SCAN+rVV10 first steps from several poses in the DFT code, 3 runs (80 atoms): 821 to 1,462 s each on 8 vCPUs (AMD EPYC).", "r²SCAN+rVV10 relaxation, 5 runs (80 atoms): 356 to 1,439 s each on 8 vCPUs (AMD EPYC).", "r²SCAN+rVV10 single point, 5 runs (80 atoms): 241 to 441 s each on 16 vCPUs (AMD EPYC).", "run in the DFT code that needed more memory, 2 runs: 170 to 353 s each on 8 vCPUs (AMD EPYC).", "rev-vdW-DF2 relaxation (80 atoms): 597 s on 8 vCPUs (AMD EPYC).", "rev-vdW-DF2 single point (80 atoms): 77 s on 16 vCPUs (AMD EPYC).", "vdW-DF2 relaxation (80 atoms): 822 s on 16 vCPUs (AMD EPYC).", "vdW-DF2 single point (80 atoms): 104 s on 16 vCPUs (AMD EPYC)."]}